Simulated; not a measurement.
{"property": "how strain changes a hop's barrier", "host": "zinc-blende BAs", "formula": "BAs", "defect": "an interstitial P", "symbol": "P_i", "method": "Plane-wave PAW DFT, in a supercell of 256 sites with one k-point away from Γ, Gaussian smearing of 0.01 eV and no symmetry, at 0 K and without vibrations, dispersion or spin–orbit coupling. The starts are the lowest form and the highest saddle of the lowest path for long-range travel that a search with elastic bands had found in r²SCAN, without strain and with an older build. r²SCAN relaxed the atoms to 0.005 eV/Å without strain, and to 0.01 at each strain of the series. The saddle, to twice those forces, came from a minimum-mode search that tested its curvature and order once but not its ends, and was mostly followed by relaxations across that mode and our own Newton steps along it. HSE06 and PBEsol each moved the atoms again, without strain. Each method has its own lattice and elastic constants, and its cutoff's middle is 450 eV in r²SCAN, 390 eV in HSE06 and 390 eV in PBEsol. Each relaxed cell was searched for lower electronic states. A strained one starts from the unstrained structure and magnetic order, so another form may come lower under strain. Dipoles come from the stress less the perfect supercell's, averaged over the defect's own symmetry. Charged formation energies have Kumagai and Oba's correction, with r²SCAN's static permittivity and its slope in the strain. Their dipoles take the band edge's own slope, in place of the program's estimated offset. A barrier is a plain difference of energies.", "known_error": "This kind missed its check against measurements. The main methods missed five measured migration volumes, all small, by 93% of their mean size on average. Only one was in a host with a gap, germanium, where r²SCAN has the right sign but over twice the size. No saddle's anisotropy was checked. A migration volume can depend on the supercell's size, mostly in oxides and Ge. In r²SCAN a larger supercell changed 13 of 77 migration volumes by over 10% and 0.5 Å³, with a median of 19% among those. Ten of them were among the 32 in oxides, and two among the five in Ge.", "definitions": "Strain and stress are positive in tension. The conventional cell's a lies along x and its b in the plane of x and y, and tensors are listed as xx, yy, zz, yz, xz and xy. The elastic dipole is minus the formation energy's slope in the strain, with the atoms' chemical potentials fixed. The relaxation volume is that energy's slope in the pressure, where 1 Å³ is 6.24 meV/GPa. It's the crystal's change of volume at a fixed number of sites. An atom's listed neighbours are only its nearest, and may leave out bonds that are over about a tenth longer. A charged defect's values depend on where its electrons go, and have the Fermi level tied to the valence band's top unless they name the conduction band. Where a strain splits either edge, dipoles and slopes take its mean. The barrier is the saddle's energy over the lowest form's, which needn't lie beside it, and leaves out the defect's formation. The migration dipole is the saddle's less the mean over the lowest form's orientations, and a positive migration volume means that pressure raises the barrier. Under biaxial strain the crystal is a film on the named plane with a free face, and under uniaxial stress a bar along the named direction with free sides, both by linear elasticity. Slopes are for the printed orientation under each equivalent plane or direction. The series takes at each sign the one that lowers the energy most, as if the defect could turn, and does so for the form and the saddle separately, so it gives the easiest copy of this hop, which needn't be enough for long-range travel. The barrier's slopes hold only while a strain splits the lowest form's orientations by less than kT.", "notes": ["This charge needn't be the stable one at a given Fermi level.", "The series changes the barrier by more than the margin at which the search met another form. No such rival was strained, so at the larger strains this needn't be the barrier to travel."], "host_crystal": {"space_group": "F-43m", "a_b_c_Å": {"r²SCAN": [4.785, 4.785, 4.785], "HSE06": [4.771, 4.771, 4.771], "PBEsol": [4.768, 4.768, 4.768]}, "volume_per_atom_Å3": {"r²SCAN": 13.69, "HSE06": 13.58, "PBEsol": 13.55}, "bulk_modulus_GPa": {"r²SCAN": 140, "HSE06": 146, "PBEsol": 140}, "elastic_constants_in_r²SCAN_GPa": {"C11": 289, "C12": 66, "C44": 157}, "band_gap_eV": {"r²SCAN": 1.38, "HSE06": 1.82, "PBEsol": 1.08}, "gap_under_pressure_meV_per_GPa": {"r²SCAN": -7.0, "HSE06": -6.7, "PBEsol": -7.1}}, "lowest_form": {"charge": -1, "net_spin_μB": 0, "structure_in_r²SCAN": {"point_group_within_0.04_Å": "1", "in_words": "One P lies between the sites, with 2 B at 1.88 to 1.92 Å and 1 As at 2.10 Å. One As lies between the sites, with 2 B at 1.97 to 2.00 Å and 1 P at 2.10 Å. A site of As, which in the perfect crystal has 4 neighbours at a mean 2.07 Å, is empty, with 4 B at 2.31 to 2.40 Å from its middle. The host's other largest moves are B by 0.38 Å, B by 0.36 Å and B by 0.32 Å.", "nearest_atoms_Å": ["As 0.98 -0.35 -0.10", "P -1.00 0.35 -0.11", "B -1.44 1.24 1.49", "B -1.53 -1.24 -1.02", "B 1.49 -1.30 1.54", "B 1.57 1.30 -1.07"]}, "Bader_charges_and_volumes_in_r²SCAN": "P -0.64 e and 16.8 Å³; As -0.27 e and 17.4 Å³; the perfect host's As -0.21 e and 18.7 Å³; the perfect host's B +0.21 e and 8.7 Å³", "elastic_dipole_eV": {"r²SCAN": [35.7, 11.6, 11.8, -1.3, 0.3, -0.8], "HSE06": [35.6, 11.7, 11.9, -1.3, 0.4, -0.8], "PBEsol": [32.6, 11.4, 11.4, -1.2, 0.4, -0.9]}, "relaxation_volume_Å3": {"r²SCAN": 22.5, "HSE06": 21.7, "PBEsol": 21.1}, "relaxation_volume_with_the_Fermi_level_at_the_conduction_band_Å3": {"r²SCAN": 23.6, "HSE06": 22.8, "PBEsol": 22.2}}, "saddle": {"charge": -1, "net_spin_μB": 0, "structure_in_r²SCAN": {"point_group_within_0.04_Å": "m", "in_words": "One P lies between the sites, with 1 B at 1.77 Å and 2 As at 2.25 Å. The host's other largest moves are As by 0.55 Å, As by 0.55 Å and B by 0.46 Å.", "nearest_atoms_Å": ["P 0.00 0.00 0.00", "B -1.72 -0.29 0.29", "As 0.16 1.22 1.89", "As 0.16 -1.89 -1.22"]}, "elastic_dipole_eV": {"r²SCAN": [20.2, 21.4, 21.4, 13.4, -0.3, 0.3], "HSE06": [20.5, 21.5, 21.5, 13.6, -0.6, 0.6], "PBEsol": [17.8, 19.9, 19.9, 11.0, -0.4, 0.4]}, "relaxation_volume_Å3": {"r²SCAN": 24.0, "HSE06": 23.3, "PBEsol": 21.9}, "relaxation_volume_with_the_Fermi_level_at_the_conduction_band_Å3": {"r²SCAN": 25.1, "HSE06": 24.4, "PBEsol": 23.0}}, "hop": {"largest_moves_between_its_ends": "P by (0.0, -1.0, -1.0) Å, As by (0.4, -0.8, -0.2) Å and As by (-0.4, -0.2, -0.8) Å", "barrier_eV": {"r²SCAN": 1.58, "HSE06": 1.74, "PBEsol": 1.4}, "migration_dipole_eV": {"r²SCAN": [0.5, 1.7, 1.7, 13.4, -0.3, 0.3], "HSE06": [0.7, 1.8, 1.8, 13.6, -0.6, 0.6], "PBEsol": [-0.6, 1.4, 1.4, 11.0, -0.4, 0.4]}, "migration_volume_Å3": {"r²SCAN": 1.5, "HSE06": 1.6, "PBEsol": 0.9}, "slopes_of_the_barrier": {"meV_per_%_of_biaxial_strain": {"(0 0 1), (0 1 0)": {"r²SCAN": -15, "HSE06": -17, "PBEsol": -1}, "(1 0 0)": {"r²SCAN": -32, "HSE06": -32, "PBEsol": -32}}, "meV_per_%_of_strain_under_uniaxial_stress": {"[1 1 0], [1 0 -1]": {"r²SCAN": -10, "HSE06": -14, "PBEsol": -5}, "[1 -1 0], [1 0 1]": {"r²SCAN": -4, "HSE06": -2, "PBEsol": 4}, "[0 1 1]": {"r²SCAN": -151, "HSE06": -154, "PBEsol": -128}, "[0 1 -1]": {"r²SCAN": 120, "HSE06": 123, "PBEsol": 97}}}, "classical_rates_with_an_assumed_prefactor_of_1e13_per_s": {"at_400_°C": {"log10_of_hops_per_s": {"r²SCAN": 1.2, "HSE06": -0.1, "PBEsol": 2.5}, "factor_at_1_GPa_of_pressure": {"r²SCAN": 0.85, "HSE06": 0.84, "PBEsol": 0.91}, "range_of_the_methods_in_decades": 2.5}}}, "agreement_of_the_methods": "Each of the defect's volumes and slopes has 3 methods. Of the 10 that aren't close to zero, they agree on every sign, and their range is a median 13% of the largest size.", "series_in_r²SCAN": {"hydrostatic_pressure": {"volume_change_%": [-1.5, 0.0, 1.5], "pressure_GPa": [2.18, 0.0, -2.04], "lowest_form": {"mean_distance_from_P_to_its_2_nearest_B_Å": [1.891, 1.897, 1.903]}, "saddle": {"mean_distance_from_P_to_its_1_nearest_B_Å": [1.766, 1.77, 1.773]}, "barrier_eV": [1.6, 1.58, 1.56]}, "biaxial_strain_on_(0 0 1)_unless_another_is_named": {"strain_%": [-2.0, -1.0, 0.0, 1.0, 2.0], "stress_GPa": [-7.02, -3.38, 0.0, 3.12, 6.01], "volume_change_per_unit_strain": 1.54, "lowest_form": {"plane": ["(1 0 0)", "(1 0 0)", null, "(0 1 0)", "(0 1 0)"], "mean_distance_from_P_to_its_2_nearest_B_Å": [1.877, 1.887, 1.897, 1.9, 1.904]}, "saddle": {"plane": ["(0 0 1)", "(0 0 1)", null, "(1 0 0)", "(1 0 0)"], "mean_distance_from_P_to_its_1_nearest_B_Å": [1.759, 1.765, 1.77, 1.772, 1.775]}, "barrier_eV": [2.03, 1.816, 1.58, 1.663, 1.74]}, "uniaxial_stress_along_[1 1 0]_unless_another_is_named": {"strain_%": [-1.0, 0.0, 1.0], "stress_GPa": [-3.29, 0.0, 3.1], "volume_change_per_unit_strain": 0.76, "lowest_form": {"direction": ["[0 1 1]", null, "[1 -1 0]"], "mean_distance_from_P_to_its_2_nearest_B_Å": [1.888, 1.897, 1.898]}, "saddle": {"direction": ["[0 1 -1]", null, "[0 1 1]"], "mean_distance_from_P_to_its_1_nearest_B_Å": [1.765, 1.77, 1.768]}, "barrier_eV": [1.58, 1.58, 1.491]}}, "run_times": ["r²SCAN relaxation and search for lower states of the perfect supercell, in the DFT code (256 atoms): 276 s on 16 vCPUs (AMD EPYC).", "r²SCAN relaxation and search for lower states, in the DFT code (257 atoms): 264 s on 16 vCPUs (AMD EPYC).", "r²SCAN relaxations and searches for lower states under strain of the perfect supercell, in the DFT code, 7 runs (256 atoms): 374 to 2,230 s each on 16 vCPUs (AMD EPYC, Intel Xeon).", "r²SCAN relaxations and searches for lower states under strain, in the DFT code (257 atoms): 1,645 s on 16 vCPUs (AMD EPYC).", "r²SCAN saddle search and search for lower states, in the DFT code (257 atoms): 2,469 s on 16 vCPUs (Intel Xeon).", "r²SCAN saddle searches and searches for lower states under strain, in the DFT code (257 atoms): 4,485 s on 16 vCPUs (AMD EPYC).", "HSE06 relaxation and search for lower states of the perfect supercell, in the DFT code (256 atoms): 41 s on one H200.", "HSE06 relaxation and search for lower states, in the DFT code (257 atoms): 3,809 s on 16 vCPUs (AMD EPYC 9755).", "HSE06 saddle search and search for lower states, in the DFT code (257 atoms): 4,994 s on 16 vCPUs (AMD EPYC 9755).", "PBEsol relaxation and search for lower states of the perfect supercell, in the DFT code (256 atoms): 328 s on 16 vCPUs (AMD EPYC 9755).", "PBEsol relaxation and search for lower states, in the DFT code (257 atoms): 191 s on 16 vCPUs (Intel Xeon).", "PBEsol saddle search and search for lower states, in the DFT code (257 atoms): 200 s on 16 vCPUs (AMD EPYC)."]}